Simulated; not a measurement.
{"formula": "Hf2SnC", "space_group": "P6_3/mmc", "property": "relaxed structure and ground state", "method": {"name": "rVV10", "program": "VASP 6.6.1", "in_general": "The crystal is relaxed with density functional theory in VASP, a plane-wave PAW code, using rVV10, a nonlocal van der Waals functional, with spin. DFT starts from a learned potential's guess (PET-MAD or PET-OMat) where that lies near the starting structure, and from the starting structure too where the guess goes far. A few collinear magnetic orders are tried wherever a moment survives, and the relaxation keeps the starting symmetry unless such an order lowers it. All this is at 0 K, for perfectly ordered crystals, without zero-point energy, spin–orbit coupling or a Hubbard U. VASP gives the energies, forces and stresses, and our own optimiser moves the atoms and the cell, with the stress corrected for the finite cutoff."}, "values": {"volume_Å3_per_atom": 17.83, "density_g_per_cm3": 11.36, "formation_energy_eV_per_atom": -0.67, "band_gap_eV": 0.0, "magnetic_order": "none"}, "structure": {"cell": {"a": 3.367, "c": 14.528}, "sites": [["Hf", "4f", "1/3", "2/3", 0.585], ["Sn", "2c", "1/3", "2/3", 0.25], ["C", "2a", 0, 0, 0]], "relaxed_in": "rVV10", "starting_structure": "a calculated one from the Materials Project", "before_relaxation": {"space_group": "P6_3/mmc", "cell": {"a": 3.327, "c": 14.416}, "sites": [["Hf", "4f", "1/3", "2/3", 0.5844], ["Sn", "2c", "1/3", "2/3", 0.25], ["C", "2a", 0, 0, 0]]}}, "notes_on_the_results": {"notes": ["Relaxed Hf₂SnC: space group P6_3/mmc, 8 atoms in the primitive cell, 17.83 Å³ per atom, 11.36 g/cm³", "Neighbours: Hf has 3 C at 2.30 Å, 3 Sn at 3.09 Å and 9 Hf (3 at 3.14 and 6 at 3.37 Å). Sn has 6 Hf at 3.09 Å and 6 Sn at 3.37 Å [anticuboctahedron]. C has 6 Hf at 2.30 Å [CHf₆ octahedron, angles 86 to 94°].", "Formation energy: −0.670 eV per atom, from hcp Hf (space group P6_3/mmc), grey Sn (space group Fd-3m) and graphite (space group P6_3/mmc).", "Magnetism: no moments. No lower state came from starting with parallel spins.", "Band gap (rVV10): none, so it is a metal. The density of states at the Fermi level, averaged over about 0.1 eV, is 0.39 per eV per atom."]}, "run_times": {"this_calculation": ["VASP, rVV10 single point, 4 runs (8 atoms): from 37 s (300 k-points, light settings) to 79 s (300 k-points, spin-polarised, light settings) on 16 vCPUs, summing to 4.1 min.", "The learned potential PET-OMat, finite-difference Hessian to precondition DFT's relaxation, 2 runs (8 atoms): 9 to 13 s each on 4 vCPUs (AMD EPYC).", "VASP, rVV10 relaxation, 2 runs (8 atoms): 2.3 min (162 k-points, 3 steps) and 3.7 min (432 k-points, 4 steps) on 16 vCPUs.", "VASP, rVV10 single point with band energies (8 atoms, 432 k-points, bands at 96 k-points): 2.1 min on 16 vCPUs (AMD EPYC).", "Together these used 3.3 vCPU-hours."]}}